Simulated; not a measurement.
{"formula": "CuPtF6", "space_group": "P-1", "property": "dielectric response", "method": {"name": "r²SCAN finite displacements for the vibrations and the Born charges, by forces and Berry phases, and HSE06 perturbation theory for the electronic permittivity, at 0 K, in its magnetic order", "program": "dft", "known_error": "In our tests of this method on magnetic insulators in which HSE06 gave a value, most of them with a U, the electronic permittivity was typically 5% from the measured one (12 crystals, whose mean errors reached 10%), and the static one typically 7% (15, many measured at room temperature, whose mean errors reached 21%)."}, "notes": ["Perturbation theory here doesn't take r²SCAN with spin, so the electronic permittivity is HSE06's, on the same structure.", "The indices and the reflectance, at normal incidence, hold well below the gap and above the vibrations, and the polarisability is by Clausius and Mossotti's relation. A single permittivity is a mean over directions, and the single index and the reflectance follow from the mean electronic permittivity. The principal indices are listed lowest first, and the birefringence is their spread.", "Tensors have x along a and y in the plane of a and b, and a Born tensor is that of the atom at its site's listed position, with a row for each direction of the field. An element's sites are numbered in the structure's order.", "The listed frequencies are harmonic, at Γ and transverse, with each degenerate set given once. Stability away from Γ wasn't calculated.", "The values leave out spin–orbit coupling.", "The remaining notes are on the crystal's structure and ground state.", "A measured crystal that otherwise matches it is reported with a distortion to a lower symmetry, which the calculated one lacks.", "r²SCAN can choose the wrong magnetic order, or give one to a crystal that really has none."], "caution": "Some of these results are doubtful; see the notes after them.", "structure": {"cell": {"a": 4.884, "b": 4.945, "c": 5.307, "alpha": 92.22, "beta": 114.72, "gamma": 119.22}, "sites": [["Cu", "1a", 0, 0, 0], ["Pt", "1g", 0, 0.5, 0.5], ["F", "2i", 0.1501, 0.9017, 0.7515], ["F", "2i", 0.1541, 0.7447, 0.2542], ["F", "2i", 0.4832, 0.5944, 0.7445]], "relaxed_in": "r²SCAN", "starting_structure": "a calculated one from the Alexandria database"}, "values": {"static_permittivity": 5.03, "electronic_permittivity": 2.95, "ionic_permittivity": 2.08, "refractive_index": 1.72, "principal_refractive_indices": [1.697, 1.709, 1.745], "birefringence": 0.048, "reflectance_below_the_gap": 0.07, "electronic_polarisability_Å3_per_formula_unit": 9.09, "static_permittivity_tensor": [[4.8, 0.05, 0.2], [0.05, 4.77, -0.26], [0.2, -0.26, 5.51]], "electronic_permittivity_tensor": [[2.92, 0, 0], [0, 2.88, -0.01], [0, -0.01, 3.04]], "born_charges_e": [{"site": "Cu", "mean": 2.56, "tensor": [[2.62, 0.18, -0.15], [-0.34, 2.23, 0.07], [-0.27, -0.18, 2.84]]}, {"site": "Pt", "mean": 3.13, "tensor": [[3.14, -0.73, 0.02], [0.76, 3.07, -0.03], [0.08, -0.06, 3.19]]}, {"site": "F1", "mean": -0.94, "tensor": [[-0.95, 0.54, 0.69], [0.49, -0.81, -0.53], [0.64, -0.6, -1.06]]}, {"site": "F2", "mean": -0.95, "tensor": [[-0.5, -0.19, 0.1], [-0.4, -1.36, 0.78], [0.28, 0.75, -0.98]]}, {"site": "F3", "mean": -0.96, "tensor": [[-1.43, -0.07, -0.73], [-0.3, -0.48, -0.26], [-0.83, -0.03, -0.97]]}], "infrared_active_frequencies_cm-1": [177, 187, 210, 220, 225, 252, 320, 328, 414, 559, 562, 565], "permittivity_that_each_adds": [0.34, 0.47, 0.18, 0.01, 0.06, 0.01, 0.06, 0.07, 0.04, 0.26, 0.31, 0.28], "other_optical_frequencies_cm-1": [124, 158, 222, 232, 242, 301, 539, 569, 590], "highest_polar_longitudinal_frequency_cm-1": 654}, "ground_state": {"method": "r²SCAN", "program": "dft", "energy_above_hull_meV_per_atom": 0, "magnetic_order": "ferromagnetic", "kind_of_order_is_decided_in_this_method": false}, "notes_on_the_results": {"notes": ["Of the 2.08 that the ions add to the mean permittivity, 0.47 comes from the vibration at 187 cm⁻¹ (kinetic energy 67% Cu, 20% F and 12% Pt), 0.34 from that at 177 cm⁻¹ (61% Cu, 28% F and 11% Pt) and 0.31 from that at 562 cm⁻¹ (84% F and 15% Pt). The polar vibrations' mean frequency, weighted by what each adds and taken over inverse squares, is 248 cm⁻¹.", "The lowest optical vibration's kinetic energy is 100% F, and the highest one's 100% F.", "Where the gap without exact exchange is narrow or closed, as it is here, HSE06's electronic permittivity can be far off.", "The structure's symmetry forbids piezoelectricity.", "For comparison, the crystal was relaxed again and calculated wholly in PBEsol, with a U of 7 eV on Cu. Its volume there is 1.1% larger. Its gap on the k-mesh is then 1.07 eV. That gives a mean electronic permittivity of 3.66 and a static one of 5.94, with the lowest vibration at 126 cm⁻¹. That relaxation, and any run in PBEsol with phonons or Berry phases, count in this record's times, but not in its values.", "The remaining notes are on the crystal's structure and ground state.", "The crystal's relaxation began in space group R-3 with 8 atoms in the primitive cell, and didn't keep that symmetry.", "The magnetic order is undecided, since the lowest states are too close to rank with confidence.", "Without a U, the gap in r²SCAN of a compound with moments on an open d shell can be several times too narrow."]}, "run_times": {"this_property": ["r²SCAN finite-difference Γ-point phonons with their ground state (8 atoms, 448 k-points, spin-polarised): 8.1 min on 16 vCPUs (Intel Xeon).", "r²SCAN single point with Berry-phase polarisation, 25 runs (8 atoms, 448 k-points, spin-polarised): 15 to 51 s each on 16 vCPUs (Intel Xeon), summing to 10 min.", "HSE06 single point (8 atoms, 100 k-points, spin-polarised): 56 s on 16 vCPUs (Intel Xeon).", "HSE06 DFPT permittivity and Born charges with their ground state (8 atoms, 100 k-points, further k-points of its own for the field's response, spin-polarised): 9.4 min on 16 vCPUs (Intel Xeon).", "PBEsol+U single point, 4 runs (8 atoms, spin-polarised): from 5 s (48 k-points, light settings) to 9 s (100 k-points) on 4 vCPUs (AMD EPYC), summing to 29 s.", "PBEsol+U single point (8 atoms, 432 k-points, spin-polarised): 13 s on 16 vCPUs (AMD EPYC).", "PBEsol+U search for the lowest filling of the orbitals, 2 runs (8 atoms, 3×3×3 k-mesh, spin-polarised, light settings): 6 to 17 s each on 4 vCPUs (AMD EPYC).", "PBEsol+U relaxation (8 atoms, 100 k-points, spin-polarised, 11 steps): 15 s on 16 vCPUs (AMD EPYC).", "PBEsol+U single point with band energies, 2 runs (8 atoms, 432 k-points, spin-polarised): 13 s (bands at 7 k-points) and 22 s (bands at 324 k-points) on 16 vCPUs (AMD EPYC).", "PBEsol+U DFPT Γ-point phonons, permittivity and Born charges with their ground state (8 atoms, 240 k-points, further k-points of its own for the field's response, spin-polarised): 1.7 min on 16 vCPUs (Intel Xeon).", "Together these used 8.5 vCPU-hours."]}}